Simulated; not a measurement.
{"formula": "Li4SeO5", "space_group": "C2/c", "property": "point defect", "of": {"defect": "F on O's site", "site": ["O", "8f", 0.178, 0.3288, 0.6596]}, "method": {"name": "HSE06 supercell at one k-point, with the atoms held where r²SCAN left them after a search in PBEsol, and corrected for its size", "program": "VASP 6.6.1, with our DFT code for the band gap and the permittivities, and pydefect 0.10.1 for the correction"}, "notes": ["Only the nearest neighbours are listed, so longer bonds may be left out.", "The remaining notes are on the crystal's structure and ground state.", "The gap in r²SCAN is typically 20 to 30% too narrow, by our tests."], "caution": "Some of these results are doubtful; see the notes after them.", "structure": {"cell": {"a": 8.692, "b": 5.725, "c": 7.797, "beta": 98.22}, "sites": [["Li", "8f", 0.1063, 0.1717, 0.4432], ["Li", "8f", 0.1984, 0.3354, 0.1464], ["Se", "4e", 0, 0.6714, 0.25], ["O", "4e", 0, 0.3711, 0.25], ["O", "8f", 0.0889, 0.1785, 0.9265], ["O", "8f", 0.178, 0.3288, 0.6596]], "relaxed_in": "r²SCAN", "starting_structure": "a calculated one from the Materials Project"}, "values": {"host_band_gap_eV": 4.81, "stable_charges": [1, 0, -1], "transition_levels": [{"charges": "+1/0", "above_valence_band_eV": 3.23, "below_conduction_band_eV": 1.58}, {"charges": "0/-1", "above_valence_band_eV": 3.61, "below_conduction_band_eV": 1.19}]}, "ground_state": {"method": "r²SCAN", "program": "our DFT code", "energy_above_hull_meV_per_atom": 0, "magnetic_order": "none"}, "notes_on_the_results": {"notes": ["Charges from +1 to −1 were calculated, in a supercell of 80 atoms whose images lie 9.7 Å apart. There, at one mean-value k-point, away from Γ, VASP relaxed 13 defect structures with PBEsol, and then, with r²SCAN, the best at each charge that the defect held. A relaxation stops, often at its first step in the second functional, once it is predicted to gain under 4 meV more in the first or 8 meV in the second, and that gain is counted. One that runs out of steps may have up to 50 meV left. The size correction (after Kumagai and Oba) uses a static permittivity of 5.8 to 12.8 by axis. Of three sites it is on the one that is lowest at a charge of +1, by 0.89 and 1.04 eV in PBEsol. Its other charges were started only there, and on another site its levels may differ.", "VASP then ran HSE06 on three of the defect's structures and on the perfect cell, with the atoms held. Those are the states that were stable in r²SCAN or might become so, and the hybrid hasn't tested any other charge. The valence-band top is the perfect cell's highest level, moved by r²SCAN's step from its k-point to the true top, and the gap of 4.8 eV is HSE06's by our DFT code.", "As the Fermi level rises through the gap, the defect's charge goes from +1 to 0, then −1. (+1/0) lies 3.23 eV above the valence-band top and 1.58 eV below the conduction-band bottom. (0/−1) lies 3.61 eV above the valence-band top and 1.19 eV below the conduction-band bottom.", "Counting from the valence-band top, the study from r²SCAN's energies, in the same gap, has (+1/0) at 2.98 eV; (0/−1) at 3.55 eV.", "At a charge of +1, it has 4 Li at 1.88 to 1.94 Å, where O had 1 Se at 1.79 Å and 4 Li at 1.93 to 2.14 Å (of which 1 Se is now 2.43 Å away), and lies 0.3 Å off the site. At a charge of 0, with one unpaired electron and 93% of the atoms' spin on three O and one Se, it has 4 Li at 1.84 to 1.96 Å, where O had 1 Se at 1.79 Å and 4 Li at 1.93 to 2.14 Å (of which 1 Se is now 2.42 Å away), and lies 0.4 Å off the site. At a charge of −1, it has 4 Li at 1.79 to 1.99 Å, where O had 1 Se at 1.79 Å and 4 Li at 1.93 to 2.14 Å (of which 1 Se is now 2.47 Å away), and lies 0.5 Å off the site.", "HSE06 often makes so wide a gap too narrow, by a few tenths of an eV or, in the widest, by over 2 eV, so levels may lie further from one edge or both than is given, and one just inside the true gap may be missed.", "The remaining notes are on the crystal's structure and ground state.", "Learned potentials relaxed some other structures of this formula and put them higher, and DFT didn't calculate them, so one may still be lower."], "on_the_method": {"known_error": "Twenty donors' levels were 0.13 eV from measured ones on average, but the eight deeper than 0.1 eV were 0.3 off and the worst 1.2."}}, "run_times": {"this_property": ["Our DFT code, r²SCAN single point (20 atoms, 48 k-points): 14 s on 4 vCPUs (Intel Xeon Platinum 8175M).", "Our DFT code, HSE06 single point with band energies (20 atoms, 30 k-points, bands at 2 k-points): 23 s on 16 vCPUs (AMD EPYC).", "Our DFT code, r²SCAN single point with band energies (20 atoms, 108 k-points, bands at 4 k-points): 7 s on 4 vCPUs (AMD EPYC).", "Our DFT code, r²SCAN DFPT Γ-point phonons, permittivity and Born charges with their ground state (20 atoms, 48 k-points, further k-points of its own for the field's response): 25 s on 16 vCPUs (AMD EPYC).", "pydefect, finite-size charge corrections, 14 runs: 2 to 3 s each on 4 vCPUs (AMD EPYC), summing to 35 s.", "Its runs, timed or not, include those on the perfect crystal, and the semilocal search for the defect's structures."]}}